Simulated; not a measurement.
{"formula": "C8H8BrNO4S", "space_group": "P-1", "property": "refractive index and optical absorption", "method": {"name": "r²SCAN+rVV10 by independent particles, moved to HSE06's gap, without excitons, local fields, phonons or spin–orbit coupling", "program": "dft", "known_error": "In our tests on three crystals of molecules or rare-gas atoms the refractive index was 6 to 9% too high, partly because their relaxed cells are denser than the measured ones."}, "notes": ["Local fields, which are strong in a molecule or a molecular ion, would lower the index most along its bonds, and can halve the birefringence, though they hardly changed a carbonate's.", "The onsets rest on HSE06's gap, which is too narrow in such crystals, and leave out excitons, which lower a real edge and so take back much of that error, or reverse it. In our two tests, that gap lay 0.3 and 0.4 eV above the measured edge of absorption.", "Coordinates of k are in the reciprocal axes of the conventional cell.", "The remaining notes are on the crystal's structure and ground state.", "In a crystal of molecules, the gap in r²SCAN+rVV10 was typically 35 to 45% narrower than by G₀W₀ in our tests."], "values": {"refractive_index_at_long_wavelengths": 1.76, "electronic_permittivity": 3.09, "refractive_index_at_589_nm": 1.8, "refractive_index_at_589_nm_by_polarisation": {"at 40° from c": 1.58, "at 48° from a": 1.84, "at 37° from b": 1.95}, "birefringence_at_long_wavelengths": 0.327, "birefringence_at_589_nm": 0.368, "abbe_number": 28, "onset_of_direct_absorption_at_1_per_μm_eV": 4.81, "onset_above_band_gap_eV": 0.13, "onset_of_direct_absorption_at_10_per_μm_eV": 4.83, "direct_absorption_at_589_nm_per_μm": 0, "efficiency_of_an_ideal_solar_cell_0.5_μm_thick_by_direct_absorption_percent": 0.0}, "structure": {"cell": {"a": 4.926, "b": 7.909, "c": 12.54, "alpha": 81.66, "beta": 90.53, "gamma": 82.41}, "sites": [["C", "2i", 0.0646, 0.1935, 0.2529], ["C", "2i", 0.0959, 0.0948, 0.6299], ["C", "2i", 0.1257, 0.886, 0.3033], ["C", "2i", 0.1219, 0.1991, 0.9237], ["C", "2i", 0.1563, 0.7884, 0.6793], ["C", "2i", 0.2059, 0.0326, 0.2436], ["C", "2i", 0.238, 0.9341, 0.6202], ["C", "2i", 0.2362, 0.3509, 0.8614], ["H", "2i", 0.1792, 0.5715, 0.9413], ["H", "2i", 0.2314, 0.7591, 0.2969], ["H", "2i", 0.203, 0.9523, 0.9612], ["H", "2i", 0.2212, 0.3394, 0.7757], ["H", "2i", 0.2669, 0.6624, 0.6733], ["H", "2i", 0.3763, 0.0214, 0.19], ["H", "2i", 0.4108, 0.9212, 0.568], ["H", "2i", 0.4539, 0.3395, 0.8825], ["O", "2i", 0.0953, 0.788, 0.0285], ["O", "2i", 0.2496, 0.4877, 0.2565], ["O", "2i", 0.2781, 0.0538, 0.9188], ["O", "2i", 0.3652, 0.3253, 0.1035], ["N", "2i", 0.1033, 0.5154, 0.8817], ["S", "2i", 0.17, 0.3811, 0.1806], ["Br", "2i", 0.2087, 0.2951, 0.55]], "relaxed_in": "r²SCAN+rVV10", "starting_structure": "a measured one from the Crystallography Open Database"}, "ground_state": {"method": "r²SCAN+rVV10", "program": "dft", "energy_above_hull_meV_per_atom": 256, "magnetic_order": "none"}, "notes_on_the_results": {"notes": ["Every transition is moved up by 0.87 eV, which makes the least direct gap 4.81 eV, as in HSE06. The band gap in HSE06 is 4.68 eV, and without phonons nothing is absorbed between the two.", "The transition across r²SCAN+rVV10's least direct gap, at a point near k = (0.06, 0.18, 0.37), is weak: its Kane energy 2|p|²/m is 0.71 eV, as a mean over polarisations. The first transition at that point whose mean Kane energy is 1 eV or more lies 0.95 eV higher. But absorption is strong just above that gap, so the transition across the least direct gap doesn't describe the edge.", "Some polarisation reaches 1 per μm at 4.81 eV, and at 5.09 eV all of them do, a spread of 0.29 eV. The first polarisation lies at 46° from c and the last at 34° from a, 88° apart.", "Up to 12 eV, the mean ε₂, smoothed by 0.1 eV, has peaks of 3.4 at 5.1 eV, 4.0 at 5.8 eV, 1.6 at 8.2 eV and 3.1 at 10.0 eV.", "The remaining notes are on the crystal's structure and ground state.", "Its volume ends 7% smaller than in the measured structure from which it began. The calculation leaves out thermal and zero-point expansion."]}, "run_times": {"this_property": ["HSE06 single point with band energies (46 atoms, 16 k-points, bands at 5 k-points): 22 s on 16 vCPUs (AMD EPYC).", "r²SCAN+rVV10 single point with independent-particle optics (46 atoms, 40 k-points, 20-point k-mesh for the optics, 196 bands, k·p interpolation between the k-points): 33 s on 16 vCPUs (AMD EPYC).", "r²SCAN+rVV10 single point with independent-particle optics (46 atoms, 40 k-points, 1 k-point for the optics, 71 empty bands): 27 s on 16 vCPUs (AMD EPYC).", "Together these used 22 vCPU-minutes."]}}